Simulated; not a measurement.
{"formula": "Bi2ZnB2O7", "space_group": "Pba2", "property": "the electronic and static permittivities, Born charges and optical vibrations at Γ", "method": {"name": "the dielectric response, starting from the crystal as relaxed in BLYP", "program": "our DFT code", "run_in": "BLYP", "as_run": ["Our DFT code calculated the response to a field and the vibrations at Γ by perturbation theory in BLYP, for the relaxed crystal."], "by_quantity": ["birefringence: BLYP, of the electrons alone, at long wavelengths; in size", "refractive index: BLYP, of the electrons alone, at long wavelengths"], "in_general": "Perturbation theory gives the electronic permittivity and, except in most magnets, the Born charges. Where it can't take the ground state's functional, another stands in. Harmonic vibrations give the ions' part. Against measurements, r²SCAN's electronic permittivity was typically 5% off (HSE06's 2%), at worst 31% high or 66% low, and the top frequency 3%. Across 120 crystals, r²SCAN's static permittivity was typically 4% off below 20, and 21% above. Our DFT code gives the electrons' response and force constants. A repeat uses VASP. Our own scripts take slopes where runs give only forces or Berry phases, impose symmetry and sum rules, find the modes, and apply Gonze and Lee's formulas."}, "notes": ["Our DFT code calculated the response to a field and the vibrations at Γ by perturbation theory in BLYP, for the relaxed crystal."], "values": {"electronic_permittivity": 4.5, "static_permittivity": 23.9, "refractive_index": 2.122, "birefringence": 0.087, "lowest_optical_vibration_at_Γ_in_cm⁻¹": 42, "highest_vibration_at_Γ_without_the_longitudinal_shift_in_cm⁻¹": 1300, "highest_vibration_at_Γ_with_the_longitudinal_shift_in_cm⁻¹": 1342}, "structure": {"cell": {"a": 11.087, "b": 11.286, "c": 5.008}, "sites": [["Bi", "4c", 0.0188, 0.1905, 0.0004], ["Bi", "4c", 0.1814, 0.5358, 0], ["Zn", "4c", 0.2431, 0.2622, 0.5099], ["B", "4c", 0.0135, 0.6258, 0.4565], ["B", "4c", 0.1146, 0.9792, 0.4944], ["O", "2a", 0, 0, 0.6145], ["O", "2b", 0, 0.5, 0.3661], ["O", "4c", 0.0197, 0.6402, 0.748], ["O", "4c", 0.0877, 0.3016, 0.3324], ["O", "4c", 0.1279, 0.6723, 0.316], ["O", "4c", 0.1352, 0.0214, 0.243], ["O", "4c", 0.194, 0.9156, 0.645], ["O", "4c", 0.2014, 0.1771, 0.8415]], "relaxed_in": "BLYP", "starting_structure": "a measured one from the Crystallography Open Database"}, "notes_on_the_results": {"notes": ["Electronic permittivity ε∞, with the ions held: 4.68 along a, 4.31 along b and 4.51 along c, with a mean of 4.50. Well below the gap and above the vibrations, the mean gives a refractive index of 2.122, and the birefringence is 0.087.", "Born charges in e, as means over directions, with their range over an element's sites: Bi +3.96 to +4.24, Zn +2.28, B +2.32 to +2.69, O −2.37 to −2.10.", "Static permittivity, with the ions free and the cell held: 38.9 along a, 17.9 along b and 14.9 along c, with a mean of 23.9. Of the 19.4 that the ions add to the mean, 6.23 comes from the vibration at 42 cm⁻¹ (kinetic energy 82% Bi and 12% O) and 1.89 from that at 91 cm⁻¹ (46% Bi, 37% O and 12% Zn). The polar vibrations' mean frequency, weighted by what each adds and taken over inverse squares, is 67 cm⁻¹.", "Optical vibrations at Γ, without the longitudinal shift, run from 42 to 1300 cm⁻¹, and number 141. The lowest one's kinetic energy is 82% Bi and 12% O, and the highest one's 75% B and 25% O. With the field that a long polar wave brings, the highest frequency in any direction is 1342 cm⁻¹."]}, "run_times": {"this_calculation": ["Our DFT code, BLYP DFPT Γ-point phonons, permittivity and Born charges with their ground state (48 atoms, 24 k-points, 96-point k-mesh for the field's response in a reduced basis): 48 min on 16 vCPUs (AMD EPYC)."]}}